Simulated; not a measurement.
{"material": "amorphous Ga₅₃In₂₅Al₁₂Zn₁₀ oxide", "family": "amorphous oxide semiconductors", "design": {"base": "Ga", "second": "Zn", "second_percent": 10, "third": "Al", "third_percent": 12, "fourth": "In", "fourth_percent": 25}, "nominal_atomic_percent": {"Al": 4.9, "Ga": 21.63, "In": 10.2, "O": 59.18, "Zn": 4.08}, "method": "One cell of this glass, which learned potentials quenched from the melt and DFT then relaxed. One cell's values scatter about the glass's. Springs kept the hot anions from pairing. So fast a quench leaves more disorder than a real glass has, and the composition may really crystallise or unmix. VASP then calculated the cells in r²SCAN+rVV10 at one k-point, without spin. A cell counts as relaxed if no force is over 0.15 eV/Å. A learned potential proposes how the ions follow a strain or a field, and directions in which it slides are pinned. That can leave one cell's modulus a fifth too high. The moduli are Voigt's averages, an upper bound. Neighbours are counted within 1.32 times the cation's usual distance to its three nearest anions, and their means are over the cations. The mean bond length averages each kind of bond's median. The formation energy is from the elements' crystals and molecules, whose runs had their own cutoff and k-meshes, with no correction. The electrons' responses are plain r²SCAN's. The spectrum is of independent electrons on a finer mesh, with the empty bands raised by HSE06's shift. Tauc's line is fitted where α is 30,000 to 200,000 per cm, and no gap is given where it ends well below the cells' lowest transitions. The index is at 633 nm, from ε∞ in a finite field, with that spectrum's dispersion.", "check_against_measurements": {"summary": "Against measurements on dense films and bulk glasses of oxides and oxynitrides, this method's mean error, and its root-mean-square error in a change, were: density 1% low and 5% (45 cases); Young's modulus 18% low and 21% (29 cases); index 1% high and 3% (34 cases); dielectric constant κ 3% low and 37% (76 cases); Tauc gap 13% low and 23% (31 cases, and 1 with no value). Over amorphous materials of all sorts, they were 1% high and 2% for 50 bond lengths, and 1% high and 13% for 53 coordination numbers. No formation energy or thermal conductivity was compared.", "properties": {"density": {"bar": "met", "least_change_taken_as_resolved": "12%"}, "Young's modulus": {"bar": "missed, with an error in a change of 21% (23% among films), against a bar of 11% and 64% for predicting no change", "least_change_taken_as_resolved": "26%"}, "refractive index": {"bar": "missed, with an error in a change of 4.1% among films, against a bar of 3.5% and 19% for predicting no change", "least_change_taken_as_resolved": "7%"}, "dielectric constant κ": {"bar": "missed, with an error in a change of 37% (45% among films), against a bar of 15% and 90% for predicting no change", "least_change_taken_as_resolved": "57%"}, "mean bond length": {"bar": "missed, with an error in a change of 2.7% among films, against a bar of 2% and 22% for predicting no change", "least_change_taken_as_resolved": "4%"}, "mean coordination number": {"bar": "missed, with an error in a change of 13% (15% among films), against a bar of 10% and 69% for predicting no change", "least_change_taken_as_resolved": "17%"}}}, "atoms_in_the_cell": {"Al": 4, "Ga": 22, "In": 10, "O": 58, "Zn": 4}, "density_g_per_cm3": 5.636, "youngs_modulus_gpa": 124.221, "mean_coordination": 4.875, "mean_bond_length_angstrom": 1.968, "formation_energy_ev_per_atom": -2.019, "static_dielectric_constant": 13.435, "refractive_index": 1.966, "bulk_modulus_gpa": 108.018, "shear_modulus_gpa": 47.473, "electronic_dielectric_constant": 3.716, "hse06_gap_between_levels_at_gamma_ev": 2.761, "failures": [], "structure_from_the_learned_potential": {"cubic_cell_side_angstrom": 10.557, "positions_angstrom": {"Al": [[0.776, 7.771, 1.952], [8.451, 5.527, 4.902], [0.928, 3.712, 8.407], [4.631, 3.354, 0.514]], "Ga": [[4.947, 6.768, 10.253], [4.252, 2.946, 8.406], [8.295, 2.622, 0.781], [2.526, 8.468, 10.22], [1.537, 8.62, 5.055], [2.238, 2.201, 6.066], [4.07, 0.222, 4.333], [6.878, 0.35, 2.909], [9.322, 9.111, 6.934], [9.771, 5.984, 7.158], [9.966, 5.36, 1.438], [1.128, 0.24, 8.361], [9.724, 7.442, 9.826], [9.671, 10.008, 3.841], [4.494, 8.91, 1.891], [2.467, 5.179, 0.268], [0.068, 2.485, 3.11], [1.999, 10.37, 2.461], [6.276, 5.534, 7.338], [1.295, 2.378, 0.641], [4.448, 4.982, 5.204], [7.028, 3.676, 3.038]], "In": [[8.43, 1.834, 8.515], [5.883, 2.252, 5.865], [2.49, 6.449, 7.442], [9.78, 10.249, 0.194], [6.229, 8.111, 5.091], [9.464, 2.622, 5.72], [7.551, 7.769, 2.142], [5.889, 0.109, 10.261], [3.93, 9.982, 7.382], [1.396, 5.322, 4.267]], "O": [[7.35, 1.973, 2.256], [5.796, 9.803, 8.442], [5.875, 0.866, 4.302], [1.163, 3.893, 10.125], [9.62, 1.262, 4.088], [6.458, 6.511, 0.903], [9.569, 7.154, 2.019], [10.011, 2.132, 1.295], [7.652, 3.381, 9.753], [7.942, 9.476, 3.513], [0.101, 9.679, 2.277], [6.232, 6.551, 8.861], [6.314, 9.791, 1.537], [5.286, 7.768, 3.099], [9.829, 10.445, 8.14], [2.311, 8.281, 6.637], [2.412, 8.723, 1.57], [8.037, 5.375, 6.717], [7.779, 1.778, 6.596], [5.562, 3.954, 1.86], [5.895, 3.942, 4.574], [8.049, 0.859, 10.33], [1.135, 6.173, 1.124], [10.135, 5.87, 5.348], [5.265, 6.455, 6.064], [8.335, 8.626, 10.188], [1.895, 0.54, 6.752], [4.564, 1.474, 7.274], [2.212, 10.121, 4.271], [0.733, 5.357, 7.896], [7.61, 8.54, 6.675], [10.139, 2.806, 7.745], [1.337, 7.386, 3.688], [4.647, 9.445, 5.516], [4.896, 1.916, 10.086], [3.481, 4.941, 3.579], [9.86, 7.622, 7.945], [1.635, 1.631, 2.404], [0.893, 3.033, 5.025], [3.818, 6.173, 1.018], [2.584, 9.786, 8.961], [3.564, 2.056, 4.755], [3.946, 0.067, 2.438], [0.374, 4.277, 2.727], [2.422, 3.026, 7.77], [10.286, 9.179, 5.358], [8.49, 3.87, 4.317], [2.975, 3.334, 1.191], [5.314, 3.976, 7.161], [9.381, 5.708, 10.144], [2.75, 5.108, 5.962], [7.484, 6.675, 4.057], [0.535, 8.492, 10.489], [4.509, 8.624, 0.037], [0.855, 0.964, 10.05], [4.19, 4.375, 9.675], [2.946, 6.809, 9.38], [8.292, 4.382, 1.669]], "Zn": [[4.952, 5.827, 2.479], [3.291, 3.019, 3.08], [7.056, 8.379, 8.586], [7.497, 5.226, 10.437]]}}, "structure_relaxed_by_dft": {"cubic_cell_side_angstrom": 10.545, "positions_angstrom": {"Al": [[0.776, 7.775, 1.949], [8.457, 5.525, 4.889], [0.915, 3.711, 8.409], [4.629, 3.355, 0.503]], "Ga": [[4.936, 6.756, 10.236], [4.241, 2.925, 8.396], [8.272, 2.615, 0.779], [2.522, 8.469, 10.198], [1.543, 8.616, 5.065], [2.23, 2.207, 6.052], [4.066, 0.224, 4.325], [6.872, 0.338, 2.903], [9.306, 9.114, 6.938], [9.774, 5.983, 7.154], [9.958, 5.351, 1.425], [1.131, 0.269, 8.349], [9.721, 7.431, 9.825], [9.657, 9.993, 3.847], [4.466, 8.883, 1.898], [2.463, 5.18, 0.27], [0.063, 2.493, 3.124], [1.996, 10.372, 2.447], [6.275, 5.516, 7.323], [1.29, 2.387, 0.653], [4.446, 4.963, 5.193], [7.03, 3.676, 3.037]], "In": [[8.407, 1.827, 8.513], [5.873, 2.237, 5.858], [2.532, 6.414, 7.426], [9.768, 10.248, 0.193], [6.226, 8.101, 5.074], [9.448, 2.621, 5.728], [7.552, 7.772, 2.119], [5.853, 0.085, 10.248], [3.929, 9.949, 7.362], [1.4, 5.323, 4.255]], "O": [[7.337, 1.968, 2.263], [5.779, 9.761, 8.43], [5.878, 0.851, 4.308], [1.134, 3.908, 10.126], [9.6, 1.259, 4.102], [6.444, 6.503, 0.911], [9.561, 7.156, 2.0], [9.989, 2.121, 1.301], [7.617, 3.376, 9.733], [7.925, 9.446, 3.531], [0.099, 9.67, 2.274], [6.237, 6.526, 8.855], [6.319, 9.756, 1.535], [5.265, 7.754, 3.113], [9.802, 10.454, 8.15], [2.325, 8.255, 6.646], [2.415, 8.717, 1.571], [8.037, 5.371, 6.699], [7.763, 1.776, 6.594], [5.553, 3.943, 1.853], [5.901, 3.932, 4.566], [8.022, 0.85, 10.324], [1.132, 6.191, 1.105], [10.137, 5.884, 5.333], [5.248, 6.45, 6.061], [8.324, 8.615, 10.198], [1.863, 0.535, 6.716], [4.549, 1.448, 7.261], [2.213, 10.115, 4.259], [0.758, 5.352, 7.883], [7.598, 8.525, 6.659], [10.112, 2.807, 7.752], [1.345, 7.387, 3.68], [4.633, 9.412, 5.494], [4.888, 1.912, 10.068], [3.475, 4.943, 3.565], [9.858, 7.627, 7.944], [1.637, 1.648, 2.424], [0.879, 3.047, 5.015], [3.811, 6.179, 1.033], [2.593, 9.81, 8.957], [3.57, 2.067, 4.75], [3.95, 0.086, 2.417], [0.386, 4.281, 2.705], [2.404, 2.999, 7.787], [10.279, 9.162, 5.365], [8.502, 3.865, 4.31], [2.976, 3.331, 1.174], [5.308, 3.954, 7.151], [9.364, 5.688, 10.115], [2.745, 5.052, 5.961], [7.47, 6.652, 4.035], [0.542, 8.5, 10.478], [4.506, 8.625, 0.035], [0.857, 0.968, 10.052], [4.178, 4.384, 9.657], [2.961, 6.81, 9.363], [8.278, 4.382, 1.662]], "Zn": [[4.97, 5.825, 2.475], [3.292, 3.027, 3.069], [7.061, 8.356, 8.579], [7.475, 5.221, 10.416]]}}, "run_times": ["melt and quench on the learned potential PET-MAD-S 1.6 (with VASP's single points, to correct its pressure), 6 runs (98 atoms): 2,013 to 3,335 s each on 16 vCPUs (Intel Xeon).", "r²SCAN+rVV10 relaxation in VASP, 6 runs (98 atoms): 1,752 to 6,381 s each on 16 vCPUs (AMD EPYC, Intel Xeon).", "r²SCAN response to a field in VASP, 4 runs (98 atoms): 1,890 to 4,122 s each on 16 vCPUs (AMD EPYC, Intel Xeon).", "r²SCAN+rVV10 force constants in VASP, 4 runs (98 atoms): 1,407 to 2,267 s each on 16 vCPUs (AMD EPYC, Intel Xeon).", "r²SCAN+rVV10 elastic constants in VASP, 6 runs (98 atoms): 1,969 to 4,345 s each on 16 vCPUs (AMD EPYC, Intel Xeon).", "HSE06 levels in VASP, 4 runs (98 atoms): 198 to 1,166 s each on 16 vCPUs (AMD EPYC, Intel Xeon).", "r²SCAN optical spectrum in VASP, 4 runs (98 atoms): 1,939 to 3,809 s each on 16 vCPUs (AMD EPYC, Intel Xeon)."]}